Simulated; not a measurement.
{"formula": "Ni2Pt3Ge", "space_group": "Cmmm", "property": "Bader charges", "method": {"name": "r²SCAN, with Bader's analysis of the density", "program": "our DFT code", "known_error": "In our tests on over 100 crystals, our DFT code's and VASP's mean charges of an element differed by 0.01 e in the median, and by about 0.3 e at most, in perchlorates, where our DFT code's match a calculation with all the electrons."}, "notes": ["Sites are numbered by element in the order of the structure's list, and are given only where an element's atoms differ by 0.05 e or more.", "A Bader charge is not an oxidation state: in a salt it's usually smaller, and in an alloy it also counts how the atoms share the space.", "Our own script averages the atoms' charges, and gives any maximum of the density on a bond between two like atoms of a non-metal or metalloid to those atoms.", "Electrons between the atoms, as in an electride, count as an atom's unless the density has a maximum there.", "The values leave out spin–orbit coupling.", "The remaining notes are on the crystal's structure and ground state.", "r²SCAN can give a metal moments that are too large, or that the real one lacks, and can choose the wrong order."], "structure": {"cell": {"a": 3.867, "b": 11.915, "c": 7.152}, "sites": [["Ni", "2a", 0, 0, 0], ["Ni", "2d", 0, 0, 0.5], ["Ni", "4i", 0, 0.326, 0], ["Pt", "4l", 0, 0.5, 0.2306], ["Pt", "8n", 0, 0.1677, 0.255], ["Ge", "4j", 0, 0.3572, 0.5]], "relaxed_in": "r²SCAN", "starting_structure": "a calculated one from the Alexandria database"}, "values": {"mean_charges_e": {"Ni": 0.39, "Pt": -0.49, "Ge": 0.7}, "charges_of_unlike_sites_e": {"Ni1": 0.48, "Ni2": 0.24, "Ni3": 0.41}, "mean_basin_volumes_Å3": {"Ni": 10.1, "Pt": 16.9, "Ge": 11.7}}, "ground_state": {"method": "r²SCAN", "program": "our DFT code", "energy_above_hull_meV_per_atom": 85, "magnetic_order": "antiferromagnetic"}, "run_times": {"this_property": ["Our DFT code, r²SCAN single point with Bader charges, with its SCF unconverged (24 atoms, 300 k-points, spin-polarised): 3.4 min on 16 vCPUs (AMD EPYC).", "Our DFT code, r²SCAN single point with Bader charges (24 atoms, 300 k-points, spin-polarised): 15 min on 32 vCPUs (Intel Xeon).", "Together these used 9.1 vCPU-hours."]}}